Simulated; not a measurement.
{"material": "amorphous SiO₂/largely crystalline HfO₂ with an oxide layer of 50% Ce and 50% Mg", "family": "dipole layers between amorphous silica and largely crystalline hafnia", "design": {"dopant": "Ce", "codopant": "Mg", "share": 50}, "added_cations_1e14_per_cm2": {"Ce": 3.63, "Mg": 3.63}, "method": "Learned potentials made this structure. NEP89 quenched the two films, and PET-MAD relaxed them, and then, with every mass set to 25 u, melted the middle of the stack at 5000 K, held it at 3200 K for 4.5 ps, cooled it to 1400 K in 9 ps and then to 100 K, and relaxed it. r²SCAN at 500 eV (PAW, Γ point, dipole correction) then relaxed it for up to 12 steps, towards 0.12 eV/Å. Atoms tagged 0 stayed where the potentials put them, and those tagged 2 moved as one body. The undoped stacks' and crystalline oxides' values were calculated beforehand in the DFT code, with the same PAW files. A threshold shift is the vacuum step of a blank, which is the same stack with a layer of HfO₂, less this stack's.", "check_against_measurements": "This method missed its check: for six elements, differences between mean shifts were 0.32 V off, where 0.25 was allowed and predicting no change gives 0.44. That supports a large change's direction, and not its size. The other quantities are unchecked. No measured shift was compared for Ce.", "limits": "There is no silicon channel, gate metal or fixed charge, and the layer was put at the interface by hand. The potentials have no explicit long-range electrostatics. PET-MAD's energies favour large dipoles more than r²SCAN's do, so it probably exaggerates differences between layers. The slab's free faces can set its gap. The melt's height is fixed by an assumed volume for each oxide, which the added thickness mostly repeats.", "note": "This is one small glass. Its step scatters from glass to glass by 0.6 to 1.2 V, depending on the layer, so only the mean of many is a prediction. A state's shares are as the DFT code divides it among the atoms, and another division would give other shares.", "zero_of_the_shifts": "The blank only adds HfO₂ to HfO₂, which should shift nothing, yet its vacuum step lies 0.26 ± 0.05 V from that of the stack with no layer, for an unknown cause. So the zero of these shifts is unsure by about that much, and those from the blank were mostly more negative than the measured ones.", "threshold_shift_of_all_cells_V": {"mean": -0.422, "standard_error": 0.064, "cells": 125, "mean_from_the_stack_with_no_layer": -0.147}, "r2SCAN": {"vacuum_step_hafnia_less_silica_eV": -0.701, "slab_gap_eV": 1.569, "highest_filled_state_shares": {"O": 0.95, "Si": 0.0, "Hf": 0.05, "Ce": 0.0, "Mg": 0.0}, "lowest_empty_state_shares": {"O": 0.04, "Si": 0.0, "Hf": 0.0, "Ce": 0.96, "Mg": 0.0}, "threshold_shift_V": -0.326, "largest_force_left_eV_per_angstrom": 0.061, "dopants": {"Ce": {"effective_coordination_number": 4.05, "oxygen_bond_angstrom": 2.193, "share_of_its_oxygens_on_Si": 0.44, "share_of_its_oxygens_on_Hf": 0.5}, "Mg": {"effective_coordination_number": 3.91, "oxygen_bond_angstrom": 2.004, "share_of_its_oxygens_on_Si": 0.75, "share_of_its_oxygens_on_Hf": 0.25}}, "Si_O_Si_bridges": 38, "oxygens_on_one_Si": 20, "O_O_bonds": 0}, "structure_from_the_learned_potentials": {"cell_angstrom": [10.5, 10.5, 29.0], "elements": "O Si O Si O O O O O O Si O Si O O O O Si O Si O O O Si O O Si O O O O Si Si Si O O Si O Si O O O O O O O Si Si Si O Si O Si Si O Si O O O O Si O Si Si O O O O O O Si O O Hf O O O O O O O Hf O O Hf O O Hf Hf Hf Hf O O O O O Hf O O O O O Hf O Hf Hf Hf O Hf O Hf Hf O O O Hf O Hf Hf O O O O Hf O O O O O O Hf O O Hf O O Hf O O Hf Hf O O O O O Ce Ce Ce O O O O O Mg O O O Mg Mg O Ce O Mg", "tags": "10001100010110110101101110011001111100011100111000100111100001000000010011211212221112221112221121211221212112211211211221221222211222112112221111111111111111111111", "positions_angstrom": [[1.13, 3.317, 10.368], [8.499, 0.38, 6.593], [6.005, 5.307, 8.185], [9.253, 5.872, 7.128], [3.896, 5.054, 13.225], [6.978, 4.472, 10.17], [2.183, 1.842, 8.374], [8.112, 10.235, 8.036], [0.698, 2.908, 6.453], [6.298, 9.085, 9.582], [9.8, 2.844, 7.3], [9.918, 5.217, 10.302], [1.068, 1.969, 9.518], [5.594, 0.103, 7.567], [1.406, 9.721, 15.75], [9.616, 0.095, 12.123], [1.512, 9.627, 8.042], [7.713, 9.266, 15.665], [10.091, 1.973, 8.637], [9.402, 6.689, 9.979], [4.85, 3.365, 10.248], [7.318, 10.379, 5.581], [7.039, 1.123, 9.787], [4.75, 6.462, 13.255], [7.156, 9.886, 12.377], [7.854, 5.862, 6.296], [1.434, 7.113, 6.279], [1.384, 9.112, 12.162], [10.48, 7.805, 10.413], [1.994, 0.681, 6.013], [9.397, 4.352, 7.667], [8.199, 9.28, 18.71], [0.762, 0.135, 12.123], [5.413, 0.696, 15.894], [7.932, 7.712, 15.643], [2.594, 8.201, 10.032], [5.011, 2.874, 6.378], [5.503, 6.865, 6.078], [4.252, 7.87, 6.086], [8.032, 6.828, 10.911], [4.958, 2.343, 12.863], [0.896, 0.709, 10.537], [9.069, 6.907, 8.391], [4.816, 9.271, 5.37], [2.639, 6.425, 15.163], [5.48, 6.6, 14.68], [7.12, 5.524, 11.441], [2.5, 8.381, 8.434], [2.096, 2.129, 6.769], [8.59, 2.023, 6.571], [1.448, 7.823, 11.153], [5.71, 4.23, 5.797], [5.738, 3.947, 9.061], [10.256, 3.858, 11.132], [9.117, 2.74, 11.001], [8.282, 0.173, 13.177], [0.09, 4.178, 12.673], [1.685, 7.072, 7.898], [0.053, 6.23, 6.16], [9.991, 10.393, 6.287], [1.025, 9.971, 6.512], [4.781, 4.364, 15.949], [6.66, 10.376, 8.748], [6.28, 5.552, 6.584], [3.852, 8.416, 7.552], [5.303, 1.534, 5.496], [3.381, 3.003, 6.344], [5.571, 2.79, 7.923], [1.128, 8.597, 5.684], [1.515, 0.785, 13.35], [5.718, 0.02, 5.944], [2.946, 6.941, 5.593], [2.962, 5.746, 17.666], [9.813, 1.063, 19.363], [6.305, 9.311, 21.81], [7.222, 2.646, 18.312], [1.937, 3.054, 17.36], [6.302, 4.064, 21.812], [9.781, 9.213, 18.929], [8.055, 3.738, 23.623], [8.054, 8.99, 23.623], [4.552, 5.179, 22.105], [6.011, 2.173, 15.591], [6.229, 9.934, 15.278], [1.207, 5.868, 16.612], [9.803, 9.312, 21.807], [1.061, 1.296, 23.57], [8.053, 10.427, 22.097], [4.549, 6.441, 16.442], [1.005, 9.452, 17.834], [6.654, 3.782, 16.719], [9.806, 1.338, 21.616], [4.555, 1.296, 23.569], [2.801, 4.065, 21.812], [6.269, 5.639, 17.555], [0.183, 5.668, 14.872], [4.555, 10.426, 22.098], [4.761, 10.364, 19.954], [1.052, 3.736, 23.63], [2.265, 3.435, 14.477], [10.044, 2.466, 15.038], [6.304, 6.588, 21.62], [2.803, 7.842, 23.202], [7.997, 5.226, 19.952], [2.803, 2.589, 23.197], [6.329, 6.373, 19.438], [9.804, 2.592, 23.198], [7.968, 4.364, 15.473], [1.689, 5.222, 13.577], [1.049, 8.989, 23.624], [1.054, 5.177, 22.105], [9.86, 4.825, 19.323], [7.909, 9.802, 17.214], [2.806, 1.342, 21.61], [2.669, 0.274, 17.867], [2.951, 6.555, 19.496], [4.549, 3.736, 23.626], [4.117, 9.434, 18.282], [4.209, 3.11, 14.494], [9.807, 4.061, 21.811], [8.046, 1.299, 23.567], [1.189, 5.442, 19.9], [1.06, 6.549, 23.574], [1.052, 10.428, 22.097], [10.37, 2.944, 19.349], [2.808, 6.592, 21.618], [2.802, 9.317, 21.815], [9.803, 6.588, 21.62], [8.055, 6.548, 23.576], [4.009, 8.521, 16.358], [5.992, 1.473, 19.37], [6.302, 1.339, 21.611], [4.555, 8.986, 23.623], [6.304, 7.84, 23.202], [0.005, 0.798, 17.532], [4.468, 2.648, 19.311], [9.804, 7.844, 23.199], [4.575, 5.448, 20.051], [7.369, 8.038, 19.206], [6.302, 2.591, 23.195], [8.056, 5.178, 22.103], [4.554, 6.546, 23.58], [1.028, 0.332, 19.957], [4.754, 7.484, 18.585], [2.422, 8.453, 19.042], [0.69, 7.602, 17.135], [1.131, 1.665, 15.616], [2.906, 9.113, 14.491], [2.416, 2.2, 19.105], [7.909, 1.755, 13.261], [5.409, 0.466, 17.536], [3.93, 0.911, 15.196], [5.848, 6.489, 11.943], [3.984, 7.897, 13.03], [8.994, 0.99, 10.19], [8.715, 10.057, 14.621], [7.89, 0.135, 19.733], [7.546, 4.533, 12.609], [6.528, 8.436, 11.319], [8.856, 6.06, 15.756], [9.861, 5.29, 17.46], [6.509, 2.46, 11.601], [1.674, 6.511, 12.021], [8.846, 3.508, 13.87]]}, "structure_after_r2SCAN": {"cell_angstrom": [10.5, 10.5, 29.0], "elements": "O Si O Si O O O O O O Si O Si O O O O Si O Si O O O Si O O Si O O O O Si Si Si O O Si O Si O O O O O O O Si Si Si O Si O Si Si O Si O O O O Si O Si Si O O O O O O Si O O Hf O O O O O O O Hf O O Hf O O Hf Hf Hf Hf O O O O O Hf O O O O O Hf O Hf Hf Hf O Hf O Hf Hf O O O Hf O Hf Hf O O O O Hf O O O O O O Hf O O Hf O O Hf O O Hf Hf O O O O O Ce Ce Ce O O O O O Mg O O O Mg Mg O Ce O Mg", "tags": "10001100010110110101101110011001111100011100111000100111100001000000010011211212221112221112221121211221212112211211211221221222211222112112221111111111111111111111", "positions_angstrom": [[1.105, 3.335, 10.36], [8.499, 0.38, 6.593], [6.005, 5.307, 8.185], [9.253, 5.872, 7.128], [3.827, 5.149, 13.168], [6.959, 4.473, 10.16], [2.183, 1.842, 8.374], [8.112, 10.235, 8.036], [0.698, 2.908, 6.453], [6.298, 9.082, 9.57], [9.8, 2.844, 7.3], [9.916, 5.243, 10.266], [1.065, 1.984, 9.514], [5.594, 0.103, 7.567], [1.289, 9.849, 15.645], [9.572, 0.161, 12.084], [1.512, 9.627, 8.042], [7.599, 9.429, 15.6], [10.091, 1.973, 8.637], [9.382, 6.71, 9.975], [4.803, 3.406, 10.228], [7.318, 10.379, 5.581], [7.009, 1.142, 9.762], [4.658, 6.573, 13.176], [7.108, 9.955, 12.321], [7.854, 5.862, 6.296], [1.434, 7.113, 6.279], [1.305, 9.142, 12.152], [10.436, 7.856, 10.39], [1.994, 0.681, 6.013], [9.397, 4.352, 7.667], [8.041, 9.494, 18.625], [0.716, 0.176, 12.091], [5.306, 0.873, 15.772], [7.784, 7.87, 15.609], [2.573, 8.236, 10.034], [5.011, 2.874, 6.378], [5.503, 6.865, 6.078], [4.252, 7.87, 6.086], [8.003, 6.837, 10.896], [4.869, 2.413, 12.81], [0.898, 0.719, 10.518], [9.069, 6.907, 8.391], [4.816, 9.271, 5.37], [2.512, 6.542, 15.084], [5.365, 6.748, 14.604], [7.061, 5.55, 11.412], [2.5, 8.381, 8.434], [2.096, 2.129, 6.769], [8.59, 2.023, 6.571], [1.404, 7.869, 11.128], [5.71, 4.23, 5.797], [5.738, 3.947, 9.061], [10.218, 3.883, 11.101], [9.077, 2.775, 10.96], [8.233, 0.242, 13.124], [0.006, 4.236, 12.642], [1.685, 7.072, 7.898], [0.053, 6.23, 6.16], [9.991, 10.393, 6.287], [1.025, 9.971, 6.512], [4.638, 4.522, 15.882], [6.66, 10.376, 8.748], [6.28, 5.552, 6.584], [3.852, 8.416, 7.552], [5.303, 1.534, 5.496], [3.381, 3.003, 6.344], [5.571, 2.79, 7.923], [1.128, 8.597, 5.684], [1.485, 0.842, 13.297], [5.718, 0.02, 5.944], [2.946, 6.941, 5.593], [2.822, 5.935, 17.585], [9.631, 1.32, 19.212], [6.107, 9.597, 21.677], [7.158, 2.825, 18.225], [1.766, 3.283, 17.26], [6.104, 4.35, 21.678], [9.62, 9.399, 18.836], [7.857, 4.024, 23.489], [7.857, 9.276, 23.49], [4.355, 5.465, 21.972], [5.89, 2.359, 15.491], [6.146, 10.124, 15.16], [1.065, 6.003, 16.55], [9.606, 9.598, 21.674], [0.863, 1.582, 23.437], [7.855, 10.713, 21.964], [4.406, 6.594, 16.356], [0.833, 9.625, 17.738], [6.517, 3.96, 16.651], [9.609, 1.624, 21.483], [4.357, 1.582, 23.436], [2.603, 4.352, 21.679], [6.109, 5.824, 17.46], [0.052, 5.819, 14.792], [4.357, 10.712, 21.965], [4.535, 10.649, 19.815], [0.854, 4.022, 23.497], [2.166, 3.544, 14.405], [9.931, 2.577, 14.982], [6.106, 6.875, 21.487], [2.605, 8.128, 23.068], [7.808, 5.47, 19.827], [2.605, 2.875, 23.064], [6.143, 6.604, 19.326], [9.606, 2.878, 23.065], [7.829, 4.52, 15.408], [1.57, 5.314, 13.545], [0.851, 9.275, 23.491], [0.856, 5.463, 21.971], [9.68, 5.031, 19.238], [7.776, 10.016, 17.124], [2.608, 1.628, 21.477], [2.495, 0.499, 17.7], [2.764, 6.809, 19.378], [4.352, 4.022, 23.492], [3.958, 9.667, 18.15], [4.111, 3.301, 14.384], [9.609, 4.347, 21.678], [7.849, 1.585, 23.434], [0.995, 5.714, 19.767], [0.862, 6.835, 23.441], [0.855, 10.714, 21.964], [10.261, 3.172, 19.226], [2.61, 6.878, 21.484], [2.604, 9.603, 21.682], [9.605, 6.874, 21.487], [7.858, 6.834, 23.442], [3.882, 8.705, 16.223], [5.85, 1.697, 19.252], [6.104, 1.625, 21.478], [4.357, 9.272, 23.49], [6.107, 8.126, 23.069], [-0.16, 0.979, 17.405], [4.369, 2.903, 19.106], [9.606, 8.13, 23.066], [4.375, 5.698, 19.926], [7.175, 8.276, 19.105], [6.104, 2.877, 23.062], [7.858, 5.464, 21.969], [4.356, 6.832, 23.446], [0.847, 0.587, 19.818], [4.583, 7.727, 18.477], [2.275, 8.719, 18.934], [0.584, 7.753, 17.071], [1.032, 1.783, 15.559], [2.822, 9.279, 14.398], [2.293, 2.397, 18.986], [7.842, 1.815, 13.219], [5.284, 0.661, 17.413], [3.819, 1.032, 15.09], [5.789, 6.53, 11.89], [3.878, 7.984, 12.905], [8.962, 1.027, 10.149], [8.665, 10.139, 14.565], [7.725, 0.355, 19.622], [7.458, 4.574, 12.596], [6.513, 8.453, 11.31], [8.72, 6.222, 15.679], [9.706, 5.474, 17.376], [6.443, 2.47, 11.584], [1.613, 6.538, 11.957], [8.744, 3.605, 13.843]]}, "run_times": ["melt and quench of 2 cells with the learned potential PET-MAD, 64 runs (164 atoms): 2,116 to 5,305 s each on 4 vCPUs (AMD EPYC, Intel Xeon).", "r²SCAN relaxation, 128 runs (164 atoms): 418 to 20,547 s each on 16 vCPUs (AMD EPYC, Intel Xeon).", "HSE06 single point, 4 runs (164 atoms): 503 to 865 s each on 16 vCPUs (AMD EPYC, Intel Xeon)."]}